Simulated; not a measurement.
{"material": "amorphous Si₆₈Sr₃₂ oxynitride with 14% N", "family": "silicate, aluminate and oxynitride glasses", "design": {"Al": 0, "Mg": 0, "Sr": 32, "La": 0, "Y": 0, "Sc": 0, "Ta": 0, "Ti": 0, "nitrogen": 14}, "nominal_atomic_percent": {"Si": 26.46, "Sr": 12.45, "O": 52.54, "N": 8.55}, "method": "A learned potential (a NEP fitted to r²SCAN) cooled 16 melts of about 398 atoms from 3922 K at 7 K/ps in LAMMPS. Anions were kept from pairing in the melts, and any percentage of N in the name is of the anions. The densities and neighbours are the potential's, at 300 K, over the 16 that stayed amorphous. The mean coordination counts the anions around a cation, which lie within 2.1 Å of Si and 3.3 Å of Sr, or 0.1 Å more for nitrogen. The neighbours are counted in the same way. The rest are means over small cells, which the potential quenched faster. r²SCAN in the DFT code relaxed the atoms without spin, in a cell whose volume the potential had set, and HSE06 was run on the result. A gap lies between a cell's highest filled and lowest empty levels at Γ, so tail and defect states count. The formation energy is from the elements' crystals and O₂ and N₂ molecules, with no correction. The quench is many orders of magnitude faster than any real melt's, and the glass has no hydrogen or pores, so a deposited film may be denser or lighter. This composition may crystallise, unmix or lose nitrogen when it is really melted.", "check_against_measurements": {"summary": "This method's density was compared with 56 measurements on bulk silicate, aluminate and oxynitride glasses, of which 23 were new after the potential's last refit. It was 4% low on average and 11% low at worst, in the only glass with Ta, and a change between two glasses was off by 3.7% (root mean square). Only one glass had Ti, and every one with nitrogen also had Mg, Sr, Sc, Y or La. The number density is the same quantity over the known mean mass, so it has the same errors. No deposited film was compared, and nor was any gap, formation energy or coordination number.", "properties": {"density": {"bar": "met", "least_change_taken_as_resolved": "8%"}, "number density": {"bar": "met", "least_change_taken_as_resolved": "8%"}}}, "density_g_per_cm3": {"mean": 3.175, "standard_error": 0.013}, "atoms_per_nm3": {"mean": 68.432, "standard_error": 0.267}, "mean_coordination": {"mean": 4.914, "standard_error": 0.012}, "formation_energy_ev_per_atom": {"mean": -2.771, "standard_error": 0.017}, "r2scan_gap_ev": {"mean": 3.592, "standard_error": 0.111}, "hse06_gap_ev": {"mean": 4.508, "standard_error": 0.111}, "each_glass_density_g_per_cm3": [3.149, 3.153, 3.215, 3.168, 3.172, 3.184, 3.11, 3.256, 3.26, 3.13, 3.179, 3.148, 3.129, 3.131, 3.149, 3.273], "neighbours": {"Si": {"O": {"number": 3.239, "distance_angstrom": 1.645}, "N": {"number": 0.767, "distance_angstrom": 1.707}}, "Sr": {"O": {"number": 6.013, "distance_angstrom": 2.683}, "N": {"number": 0.832, "distance_angstrom": 2.825}}}, "small_cells": {"asked": 6, "relaxed": 6, "with_hse06": 6, "whose_relaxation_ended_early": 0, "with_crystalline_order": 0}, "run_times": ["a learned potential's quench at 7 K/ps in LAMMPS, 4 melts to a run, 4 runs (398 to 401 atoms): 2,812 to 3,632 s each on 4 vCPUs (AMD EPYC).", "a learned potential's quench of 6 small cells in LAMMPS (77 atoms): 198 s on 4 vCPUs (AMD EPYC).", "r²SCAN relaxation, 6 runs (77 to 82 atoms): 27 to 88 s each on 16 vCPUs (AMD EPYC, Intel Xeon).", "r²SCAN single point, 6 runs (77 to 82 atoms): 5 to 9 s each on 16 vCPUs (AMD EPYC, Intel Xeon).", "HSE06 single point, 6 runs (77 to 82 atoms): 12 to 34 s each on 16 vCPUs (AMD EPYC, Intel Xeon)."]}